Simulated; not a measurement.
{"formula": "Nb3Sb2Te5", "space_group": "I-43m", "property": "electronic permittivity and Born charges", "method": {"name": "HSE06 perturbation theory, with the ions held, on the structure from r²SCAN", "program": "dft", "known_error": "In our tests of HSE06 on 19 crystals without moments, the electronic permittivity was typically 2% from the measured one, and at worst 35% too low."}, "notes": ["Those differ slightly, which adds to the error of any difference between the runs, and can by itself fail a check.", "The indices and the reflectance, at normal incidence, hold well below the gap and above the vibrations, and the polarisability is by Clausius and Mossotti's relation.", "Tensors have x along a and y in the plane of a and b, and a Born tensor is that of the atom at its site's listed position, with a row for each direction of the field. An element's sites are numbered in the structure's order.", "The structure's stability wasn't tested in HSE06.", "The values leave out spin–orbit coupling."], "caution": "Some of these results are doubtful; see the notes after them.", "structure": {"cell": {"a": 9.892}, "sites": [["Nb", "12e", 0.3429, 0, 0], ["Sb", "8c", 0.1659, 0.1659, 0.1659], ["Te", "8c", 0.3368, 0.3368, 0.3368], ["Te", "12d", 0.25, 0.5, 0]], "relaxed_in": "r²SCAN", "starting_structure": "a calculated one from the Materials Project"}, "values": {"electronic_permittivity": 20.2, "refractive_index": 4.49, "principal_refractive_indices": [4.489, 4.489, 4.489], "birefringence": 0.0, "reflectance_below_the_gap": 0.404, "electronic_polarisability_Å3_per_formula_unit": 49.9, "electronic_permittivity_tensor": [[20.2, 0, 0], [0, 20.2, 0], [0, 0, 20.2]], "born_charges_e": [{"site": "Nb", "mean": -2.85, "tensor": [[-3.03, 0, 0], [0, -2.76, -0.07], [0, -0.07, -2.76]]}, {"site": "Sb", "mean": 2.43, "tensor": [[2.43, 0.15, 0.15], [0.15, 2.43, 0.15], [0.15, 0.15, 2.43]]}, {"site": "Te1", "mean": 1.35, "tensor": [[1.35, 0.29, 0.29], [0.29, 1.35, 0.29], [0.29, 0.29, 1.35]]}, {"site": "Te2", "mean": 0.33, "tensor": [[-0.66, 0, 0], [0, 0.82, 0], [0, 0, 0.82]]}]}, "ground_state": {"method": "r²SCAN", "program": "dft", "energy_above_hull_meV_per_atom": 6, "magnetic_order": "none"}, "notes_on_the_results": {"notes": ["The field's k-mesh was a little too coarse. So HSE06's response is corrected by two thirds of the change that r²SCAN shows from that mesh to a converged one, since HSE06's electronic permittivity changed by about that share in our tests. Uncorrected, the mean electronic permittivity is 19.86.", "Where the gap without exact exchange is narrow or closed, as it is here, HSE06's electronic permittivity can be far off.", "The remaining notes are on the crystal's structure and ground state.", "Without spin–orbit coupling, a narrow gap in r²SCAN of a compound of Sb, Te, Hg or Tl can be too wide as well as too narrow."]}, "run_times": {"this_property": ["HSE06 single point (20 atoms, 3×3×3 k-mesh): 59 s on 16 vCPUs (AMD EPYC).", "HSE06 DFPT permittivity and Born charges with their ground state, 2 runs (20 atoms): 8.7 min (3×3×3 k-mesh) and 21 min (4×4×4 k-mesh) on 32 vCPUs (AMD EPYC).", "r²SCAN DFPT permittivity and Born charges with their ground state, 2 runs (20 atoms): 72 s (3×3×3 k-mesh) and 2.6 min (4×4×4 k-mesh) on 16 vCPUs (AMD EPYC).", "r²SCAN DFPT permittivity and Born charges with their ground state (20 atoms, 4×4×4 k-mesh, further k-points of its own for the field's response): 1.7 min on 16 vCPUs (AMD EPYC).", "Together these used 18 vCPU-hours."]}}